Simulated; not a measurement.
{"formula": "K2LaPaTe4", "space_group": "P2/m", "property": "altermagnetism and spin splitting", "method": {"name": "r²SCAN+rVV10", "program": "dft", "known_error": "Its classing of a given order agreed with a second analysis for all 137 antiferromagnets in our tests, so it is as sure as the calculated order and structure."}, "notes": ["These values belong to the calculated collinear order, which may well not be the real one, and another order would have others.", "The values leave out spin–orbit coupling.", "The remaining notes are on the crystal's structure and ground state.", "Few compounds of Pa have been made, so a missing competing phase is likelier than usual.", "A partly filled 5f shell has several states in r²SCAN, and a calculation can end in one that is up to 0.1 eV per atom above the lowest, with another gap and another ranking of the magnetic orders. In our tests, r²SCAN's volumes for metals with moments on uranium, plutonium or americium ran from 6% too small to 15% too large.", "DFT can miss strong correlation in the 5f bands of protactinium, so the real states at the Fermi level may be quite different.", "r²SCAN+rVV10 can give a metal moments that are too large, or that the real one lacks, and can choose the wrong order."], "caution": "The crystal's structure or ground state is in some doubt; see the notes after the results.", "values": {"is_altermagnet": false, "largest_spin_moment_within_a_sphere_μB": 1.51}, "structure": {"cell": {"a": 8.01, "b": 4.542, "c": 8.557, "beta": 107.6}, "sites": [["K", "1a", 0, 0, 0], ["K", "1e", 0.5, 0.5, 0], ["La", "1f", 0, 0.5, 0.5], ["Pa", "1g", 0.5, 0, 0.5], ["Te", "2m", 0.2475, 0, 0.7214], ["Te", "2n", 0.2651, 0.5, 0.2805]], "relaxed_in": "r²SCAN+rVV10", "starting_structure": "a calculated one from the Alexandria database"}, "ground_state": {"method": "r²SCAN+rVV10", "program": "dft", "energy_above_hull_meV_per_atom": 23, "magnetic_order": "antiferromagnetic", "kind_of_order_is_decided_in_this_method": false}, "notes_on_the_results": {"notes": ["In the calculated order, spins are parallel out to 8.01 Å, and opposed in all of the Pa–Pa pairs at 8.56 Å and in none at 9.08 Å. The real crystal's pattern can be another.", "It isn't an altermagnet, since a translation takes one spin's atoms to the other's, which makes the two spins' bands the same at every k-point. None of the orders that were searched is one.", "The remaining notes are on the crystal's structure and ground state.", "The moments on protactinium are the spins alone, without the orbital moment, which opposes the spin and is usually as large or larger. The real moments on protactinium, and their order, may be quite different, and in many such metals they vanish.", "The magnetic order is undecided, since the lowest states are too close to rank with confidence.", "Spin–orbit coupling takes the ground state's density of states at the Fermi level from 0.28 to 0.33 per eV per atom."]}}